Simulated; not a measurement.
{"formula": "V5NiRh6", "space_group": "Immm", "property": "magnetic moments under pressure", "method": {"name": "r²SCAN, from cells of slightly less and more volume with the shape and atoms relaxed, at 0 K", "program": "dft", "known_error": "In our tests of r²SCAN on three strongly magnetic metals, the net moment's fall with pressure was within 12% of the measured one in two of them, but three times too small in YFe₂, and in 29 crystals whose d ln m/d ln V was 1 or more, another meta-GGA found no magnetic order in half, and typically differed by a factor of two in the rest."}, "notes": ["The remaining notes are on the crystal's structure and ground state.", "r²SCAN can give a metal moments that are too large, or that the real one lacks, and can choose the wrong order."], "caution": "The crystal's structure or ground state is in some doubt; see the notes after the results.", "structure": {"cell": {"a": 3.864, "b": 7.159, "c": 11.466}, "sites": [["V", "2a", 0, 0, 0], ["V", "4i", 0, 0, 0.3296], ["V", "4j", 0.5, 0, 0.1548], ["Ni", "2d", 0.5, 0, 0.5], ["Rh", "4h", 0, 0.2395, 0.5], ["Rh", "8l", 0, 0.2576, 0.1664]], "relaxed_in": "r²SCAN", "starting_structure": "a calculated one from the Alexandria database"}, "values": {"log_moment_slope_with_log_volume": 5.55, "hydrostatic_bulk_modulus_GPa": 239}, "ground_state": {"method": "r²SCAN", "program": "dft", "energy_above_hull_meV_per_atom": 30, "magnetic_order": "antiferromagnetic", "kind_of_order_is_decided_in_this_method": false}, "notes_on_the_results": {"notes": ["With 2% less and more volume (steps of 0.02 in ln V), and the shape and atoms relaxed, in the same magnetic order, the pressure changes by +5.02 and −4.54 GPa, which is a bulk modulus of 239 GPa. Each 1% of volume changes a by 0.36%, b by 0.30% and c by 0.34%.", "The integral of the spin density's size, which is 0.36 μB per atom, changes by −10.85% when squeezed and by +11.36% when stretched, so d ln m/d ln V is 5.55.", "The remaining notes are on the crystal's structure and ground state.", "The magnetic order is undecided, since the lowest states are too close to rank with confidence."]}, "run_times": {"this_property": ["r²SCAN relaxation in a fixed cell, 6 runs (24 atoms, 270 k-points, spin-polarised): from 68 s (1 step) to 2.6 min (4 steps) on 16 vCPUs (Intel Xeon), summing to 11 min."]}}